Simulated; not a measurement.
{"formula": "LaIrF6", "space_group": "Fm-3m", "property": "spin–orbit splittings at the band edges", "method": {"name": "r²SCAN with spin–orbit coupling", "program": "dft", "known_error": "In our tests on 11 semiconductors with no atom heavier than tellurium, r²SCAN's split-off energies were typically 5% under the measured ones (in Carrier and Wei, arXiv:cond-mat/0403409), while its gaps are usually too narrow, and its spin splittings have had only one test against measurement (Sakano et al., arXiv:1205.3005)."}, "notes": ["The bands, and so the gap, were made self-consistent with spin–orbit coupling, with no atom moved.", "The crystal has an inversion, which with time reversal keeps every level twofold, so no band's spins are split.", "The remaining notes are on the crystal's structure and ground state.", "In our tests on compounds of Rh, Ir, Pd, Pt or Au with oxygen or a halogen, the gap in r²SCAN was typically 30 to 50% narrower than HSE06's, which may itself be too wide.", "With spin–orbit coupling a gap in r²SCAN is usually too narrow, so it needn't be nearer the real one than the gap without."], "values": {"r²SCAN_gap_without_the_coupling_eV": 2.82, "r²SCAN_gap_with_the_coupling_eV": 2.53, "valence_top_at": "W", "conduction_bottom_at": "Γ", "valence_split_off_energy_eV": 0.77, "valence_spin_splitting_meV": 0, "valence_spin_splitting_coefficient_α_eV_Å": 0, "conduction_spin_splitting_meV": 0, "conduction_spin_splitting_coefficient_α_eV_Å": 0}, "structure": {"cell": {"a": 8.646}, "sites": [["La", "4a", 0, 0, 0], ["Ir", "4b", 0.5, 0.5, 0.5], ["F", "24e", 0.2685, 0, 0]], "relaxed_in": "r²SCAN", "starting_structure": "a calculated one from the Alexandria database"}, "ground_state": {"method": "r²SCAN", "program": "dft", "energy_above_hull_meV_per_atom": 105, "magnetic_order": "none"}, "notes_on_the_results": {"notes": ["Without the coupling, the valence edge at X has three levels within 284 meV. With it, the second pair of levels there lies 697 meV lower than the first, and the third 914 meV lower. That fits one threefold level which the crystal field has split, with a split-off energy of 775 meV, though the levels' orbitals weren't examined. The coupling has the reverse of its sign in p orbitals, so papers often give this energy a minus sign.", "Without the coupling, the conduction edge isn't a threefold level that lies clear of the other bands, so it gets no split-off energy."]}, "run_times": {"this_property": ["r²SCAN+SOC single point with band energies (8 atoms, 4×4×4 k-mesh, with a search for the band edges over many further k-points): 7 s on 16 vCPUs (AMD EPYC)."]}}